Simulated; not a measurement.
{"formula": "Bi4Ti3O12", "space_group": "Pc", "property": "point defect", "of": {"defect": "Sn on Bi's site", "site": ["Bi", "2a", 0.4459, 0.2464, 0.7437]}, "method": {"name": "r²SCAN supercell at one k-point, searched from several starting structures in PBEsol, relaxed in VASP, given its energies by single points in our DFT code, corrected for its size, and set against HSE06's band edges", "program": "VASP 6.6.1 for the supercells' structures, with our DFT code for their energies, our DFT code for the band edges and the permittivity, and pydefect 0.10.1 for the correction", "known_error": "Twenty donors' levels were 0.15 eV from measured ones on average, but the seven deeper than 0.1 eV were 0.4 off and the worst 1.4; formation energies were 0.5 eV off for Schottky and Frenkel pairs, nearly all in halides, and a like calculation of neutral oxygen vacancies was 0.8 eV off. All those tests but the oxygen vacancies' had VASP's energies for the supercells, and not our DFT code's. The cells weren't relaxed again in our DFT code, which would usually change the energies only slightly. A capture's relaxation and emission peak are more sensitive to that."}, "notes": ["Only the nearest neighbours are listed, so longer bonds may be left out. In such a compound of Bi and Ti, HSE06's gap may be too wide as well as too narrow, and the levels' depths err with it. The edges' error also passes into the formation energies of charged states, and of those with a shallow or localised carrier.", "The remaining notes are on the crystal's structure and ground state.", "With spin–orbit coupling a gap in r²SCAN is usually too narrow, so it needn't be nearer the real one than the gap without."], "caution": "The crystal's structure or ground state is in some doubt; see the notes after the results.", "structure": {"cell": {"a": 16.789, "b": 5.41, "c": 5.464, "beta": 99.33}, "sites": [["Bi", "2a", 0, 0.227, 0], ["Bi", "2a", 0.154, 0.2712, 0.5815], ["Bi", "2a", 0.4459, 0.2464, 0.7437], ["Bi", "2a", 0.7114, 0.25, 0.8803], ["Ti", "2a", 0.3225, 0.2508, 0.2317], ["Ti", "2a", 0.5814, 0.2524, 0.3573], ["Ti", "2a", 0.8346, 0.252, 0.49], ["O", "2a", 0.0782, 0.4896, 0.8176], ["O", "2a", 0.0784, 0.01, 0.3177], ["O", "2a", 0.2183, 0.3041, 0.1861], ["O", "2a", 0.3347, 0.0352, 0.5378], ["O", "2a", 0.3584, 0.4838, 1.0006], ["O", "2a", 0.4656, 0.1856, 0.348], ["O", "2a", 0.5661, 0.4633, 0.6677], ["O", "2a", 0.6004, 0.0267, 0.1244], ["O", "2a", 0.6983, 0.3229, 0.4671], ["O", "2a", 0.8001, 0.0282, 0.2177], ["O", "2a", 0.8276, 0.4515, 0.8026], ["O", "2a", 0.9397, 0.191, 0.5527]], "relaxed_in": "r²SCAN", "starting_structure": "a calculated one from the Materials Project"}, "values": {"host_band_gap_eV": 3.83, "stable_charges": [1, -1], "transition_levels": [{"charges": "+1/-1", "above_valence_band_eV": 2.47, "below_conduction_band_eV": 1.36}], "formation_energy_with_fermi_level_at_valence_band_top_eV": {"+1": -1.25, "0": 1.68, "-1": 3.7}, "formation_energy_with_fermi_level_in_mid_gap_eV": 0.67, "growth_for_these_energies": {"favours_the_defect": "most", "chemical_potentials_from_elements_at_0_K_eV": {"Sn": -1.12, "Bi": 0.0}, "in_equilibrium_with": ["elemental Bi", "solid Bi₂Ti₄O₁₁ from the Materials Project", "solid Bi₂Sn₂O₇ from OQMD"]}, "capture_of_a_carrier": {"charge_before": -1, "captures": "hole", "zero_phonon_line_eV": 2.02, "relaxation_energy_eV": null, "mean_phonon_energy_meV": null, "huang_rhys_factor": null, "classical_barrier_to_nonradiative_capture_eV": null, "emission_peak_if_radiative_eV": null, "emission_width_at_300_K_eV": null}}, "ground_state": {"method": "r²SCAN", "program": "our DFT code", "energy_above_hull_meV_per_atom": 0, "magnetic_order": "none"}, "notes_on_the_results": {"notes": ["Charges from +1 to −1 were calculated, in a supercell of 152 atoms whose images lie 10.9 Å apart. There, at one mean-value k-point, away from Γ, VASP relaxed eleven defect structures with PBEsol, and then, with r²SCAN, the best at each charge that the defect held. A relaxation stops, often at its first step in the second functional, once it is predicted to gain under 4 meV more in the first or 8 meV in the second, and that gain is counted. One that runs out of steps may have up to 50 meV left. The size correction (after Kumagai and Oba) uses a static permittivity of 51 to 102 by axis. Of three sites it is on the one that is lowest at a charge of −1, by 0.00 and 0.16 eV in PBEsol. Its other charges were started only there, and on another site its levels may differ. Of the four sites that Bi has, only three were calculated.", "Aligned by the mean electrostatic potential, HSE06's valence-band top lies 0.55 eV below r²SCAN's, and its conduction-band bottom 0.50 eV above r²SCAN's, whose gap is 2.77 eV with the supercell's settings. These values leave out spin–orbit coupling, which narrows the ground state's gap by 0.13 eV. Unless it is said below, a deep level stays put while those edges move, so its depth changes by that edge's shift.", "The formation energies and levels are from single points in our DFT code with r²SCAN, at the same k-point, on the structures that VASP relaxed: the perfect cell's and the defect's at charges of +1, 0 and −1. The elements' energies are our DFT code's too, as the chemical potentials are. The structures, the spins, the orbitals that decide which states count and the relaxation that follows a capture are VASP's. So are r²SCAN's own gap and band edges above, and the energy by which the perfect crystal traps a carrier, which therefore compares only roughly with the energies here.", "The level (+1/−1) takes more than one electron at once (negative U), and there the charge 0 lies 0.45 eV higher.", "At a charge of −1, it has 6 O at 2.32 to 2.61 Å, where Bi had 6 O at 2.26 to 2.54 Å. At a charge of +1, it has 6 O at 2.08 to 2.15 Å, where Bi had 6 O at 2.26 to 2.54 Å.", "At a charge of −1 the defect can capture a hole from the valence-band top, which frees 2.02 eV. The energy that the atoms then give to phonons is uncertain, since before they move the captured carrier may lie partly in a band, so it isn't given, and nor is what follows from it. Any error in HSE06's gap passes into these energies. This capture is at the level (0/−1), 2.02 eV above the valence-band top and 1.81 eV below the conduction-band bottom. That isn't among the levels above, since the state at a charge of 0 misses being stable by 0.45 eV where it comes nearest. In that state, with one unpaired electron and 40% of the atoms' spin on one Sn, it has 6 O at 2.19 to 2.40 Å, where Bi had 6 O at 2.26 to 2.54 Å. The hole is taken from its band's edge, though by this method it first traps itself in this crystal, by 0.35 eV, which would lower the zero-phonon line by as much.", "O₂ is taken as no richer than at 1000 K and 1 bar, and all else is at 0 K. With the Fermi level less than 1.25 eV above the valence-band top, or less than 0.13 eV below the conduction-band bottom, its energy is below zero, so it would form until it had pushed the Fermi level back.", "The remaining notes are on the crystal's structure and ground state.", "The ground state's band edges weren't searched for again with spin–orbit coupling, so its gap with that may be too wide.", "Without spin–orbit coupling, a wide gap in r²SCAN of an oxide of Bi is typically within about 10% of the measured edge of absorption."]}, "run_times": {"this_property": ["Our DFT code, r²SCAN single point, 5 runs: from 41 s (38 atoms, 24 k-points) to 6.7 min (152 atoms, 1 k-point) on 4 vCPUs, summing to 15 min.", "Our DFT code, HSE06 single point with band energies (38 atoms, 30 k-points, bands at 4 k-points): 5.2 min on 32 vCPUs (AMD EPYC).", "Our DFT code, r²SCAN single point with band energies (38 atoms, 50 k-points, bands at 4 k-points): 23 s on 16 vCPUs (AMD EPYC).", "Our DFT code, r²SCAN DFPT Γ-point phonons, permittivity and Born charges with their ground state (38 atoms, 40 k-points, further k-points of its own for the field's response): 6.8 min on 16 vCPUs (AMD EPYC).", "Our DFT code, r²SCAN DFPT Γ-point phonons with their ground state (38 atoms, 120 k-points): 25 min on 16 vCPUs (AMD EPYC).", "pydefect, finite-size charge corrections, 11 runs: 3 to 4 s each on 4 vCPUs, summing to 35 s.", "Its runs, timed or not, include those on the perfect crystal, and any on an element, but not those behind its hull of competing phases."]}}